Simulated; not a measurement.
{"formula": "Cs2NaAu3F12", "space_group": "R-3", "property": "relaxed structure and formation energy", "method": {"name": "r²SCAN", "program": "our DFT code", "known_error": "On oxides and halides in our tests, it missed measured formation enthalpies by 0.07 eV per atom and volumes by 1% on average. Its competing phases and elements may have used any of our builds. Put on one zero, their energies agreed within 0.13 meV per atom in nine of ten, but about one magnetic run in fifty ended in another state."}, "notes": ["A learned potential took the relaxation's first steps, and DFT finished it. No distortion of lower symmetry was looked for, except any that an order of spins or orbitals brings, so the crystal may be unstable against one.", "The values with spin–orbit coupling rest on a further run, with no atom moved. All the others leave it out. In our tests on six compounds, our DFT code and VASP differed by 0.01 eV per atom on average in the coupling's effect on the formation energy.", "The hull is built from a list of measured and predicted phases of these elements, in the same method. Most of those were relaxed by a learned potential and then loosely by DFT, which in a few left the potential's cell as it was.", "In our tests the cohesive energies of 22 transition metals missed by 0.4 eV per atom on average, and a compound carries its elements' errors in proportion.", "A label such as F1 counts that element's sites, in the structure's order.", "The formation energy is relative to bcc Cs, bcc Na, fcc Au and F₂ molecules.", "Our list of phases has no other structure of this formula, so none was compared.", "In our tests on compounds of Rh, Ir, Pd, Pt or Au with oxygen or a halogen, the gap in r²SCAN was typically 30 to 50% narrower than HSE06's, which may itself be too wide.", "With spin–orbit coupling a gap in r²SCAN is usually too narrow, so it needn't be nearer the real one than the gap without."], "structure": {"cell": {"a": 8.002, "c": 17.525}, "sites": [["Cs", "6c", 0, 0, 0.3705], ["Na", "3a", 0, 0, 0], ["Au", "9d", 0.5, 0, 0.5], ["F", "18f", -0.0041, 0.2234, 0.9201], ["F", "18f", 0.0527, 0.7887, 0.2343]], "relaxed_in": "r²SCAN", "before_relaxation": {"source": "a guess, made by putting other elements into another crystal's structure, and relaxing or resizing it with learned potentials", "space_group": "R-3", "cell": {"a": 8.034, "c": 17.462}, "sites": [["Cs", "6c", 0, 0, 0.3686], ["Na", "3a", 0, 0, 0], ["Au", "9d", 0.5, 0, 0.5], ["F", "18f", 0.0016, 0.2274, 0.9222], ["F", "18f", 0.0573, 0.7893, 0.232]]}}, "values": {"formation_energy_eV_per_atom": -1.949, "energy_above_hull_meV_per_atom": 0, "cohesive_energy_eV_per_atom": 3.24, "band_gap_eV": 3.07, "gap_is_direct": false, "least_direct_gap_eV": 3.11, "density_g_per_cm3": 5.68, "volume_Å3_per_atom": 18.0, "magnetic_order": "none", "formation_energy_with_spin_orbit_eV_per_atom": -1.968, "band_gap_with_spin_orbit_eV": 2.94, "least_direct_gap_with_spin_orbit_eV": 2.98, "dimensions_of_bonding": 3, "is_polar": false, "nearest_neighbours_Å": {"Au–F": 1.93, "Na–F": 2.28, "Cs–F": 3.06}, "neighbours": {"Cs": "9 F (3 at 3.06, 3 at 3.07 and 3 at 3.26 Å) [3 more F at 3.81 Å]", "Na": "6 F at 2.28 Å [NaF₆ octahedron, angles 86 to 94°]", "Au": "4 F (2 at 1.93 and 2 at 1.94 Å) [AuF₄ square]", "F1": "1 Au at 1.94 Å, 1 Na at 2.28 Å and 1 Cs at 3.26 Å", "F2": "1 Au at 1.93 Å and 2 Cs at 3.06 and 3.07 Å"}, "shortest_distances_of_other_pairs_Å": {"Na–Au": 3.72}, "lowest_mixture_of_other_formulas": [{"formula": "CsAuF4", "space_group": "Immm", "share_of_atoms": 0.667, "formation_energy_eV_per_atom": -1.966, "structure_is_from": "the Materials Project"}, {"formula": "NaAuF4", "space_group": "I4/mcm", "share_of_atoms": 0.333, "formation_energy_eV_per_atom": -1.915, "structure_is_from": "the Materials Project"}], "energy_above_that_mixture_meV_per_atom": 0}, "notes_on_the_results": {"notes": ["Through its 6 F, Na shares corners with 6 Au. Through its 4 F, Au shares corners with 2 Na. That count leaves out Cs.", "The relaxed crystal is itself among the listed phases, one built by analogy with a form of Cs₂NaAl₃F₁₂.", "No moments survive from a start with parallel spins.", "The band gap is indirect, from Γ to the zone-boundary point k = (0, 0.5, 1). The least direct gap lies at Γ. Here k is in the reciprocal axes of the conventional cell."]}, "run_times": {"relaxation_and_ground_state": ["The learned potential PET-MAD, first guess at the structure, which DFT may not use (18 atoms): 16 s on 4 vCPUs (AMD EPYC).", "Our DFT code, r²SCAN single point, 3 runs (18 atoms): from 10 s (3×3×3 k-mesh, spin-polarised) to 29 s (3×3×3 k-mesh) on 4 vCPUs, summing to 53 s.", "Our DFT code, r²SCAN relaxation (18 atoms, 3×3×3 k-mesh, 4 steps): 16 s on 4 vCPUs (Intel Xeon).", "Our DFT code, r²SCAN single point with band energies, 2 runs (18 atoms, 3×3×3 k-mesh): 8 s (bands at 47 k-points) and 9 s (bands at 52 k-points) on 16 vCPUs (AMD EPYC).", "Our DFT code, r²SCAN+SOC single point with band energies, 2 runs (18 atoms, 3×3×3 k-mesh): 8 s (with a search for the band edges over many further k-points) and 10 s (bands at 8 k-points) on 16 vCPUs (AMD EPYC).", "Together these used 15 vCPU-minutes."]}}